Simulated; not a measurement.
{"material": "amorphous B₃₇Si₃₂Y₃₁ oxide", "nominal_atomic_percent": {"B": 13.91, "O": 62.41, "Si": 12.03, "Y": 11.65}, "how_its_cells_were_made": "The learned potential PET-MAD-S 1.6 cooled 6 melts of about 102 atoms (starting temperature 3600 to 4400 K) at 100 to 120 K/ps, with its pressure corrected to DFT's, to 45% of their starting temperature, and then to 300 K in a few ps. VASP, in r²SCAN+rVV10 without spin, then relaxed each glass's atoms and volume at 0 K. Springs kept the hot anions from pairing. So fast a quench leaves more disorder than a real glass has, and the composition may really crystallise or unmix.", "caution": "Some of these results are doubtful; see the notes after them.", "cell": "Number 1 of 6. One cell's values scatter about the glass's.", "atoms_in_the_cell": {"B": 14, "O": 63, "Si": 12, "Y": 12}, "structure": {"method": "A learned potential's quench, last relaxed in r²SCAN+rVV10 by our DFT code.", "cubic_cell_side_angstrom": 10.724, "positions_angstrom": {"B": [[6.78, 9.01, 7.53], [9.71, 3.82, 7.7], [0.6, 7.93, 9.5], [1.43, 6.36, 7.05], [5.46, 10.39, 6.02], [10.48, 7.36, 2.74], [10.18, 9.87, 4.16], [1.23, 8.78, 1.36], [4.76, 7.19, 5.53], [3.33, 9.02, 2.59], [6.01, 2.48, 0.45], [4.82, 5.25, 10.27], [4.2, 0.21, 3.85], [7.91, 1.43, 9.77]], "O": [[0.66, 9.18, 8.78], [1.11, 0.98, 9.29], [8.89, 6.56, 5.5], [4.83, 1.93, 0.12], [0.44, 10.01, 5.12], [3.67, 1.45, 4.34], [8.03, 8.45, 7.74], [1.83, 7.5, 9.92], [0.5, 7.23, 3.89], [6.58, 9.64, 6.34], [3.17, 9.95, 9.3], [10.53, 1.83, 1.22], [7.36, 0.39, 9.13], [9.12, 9.12, 4.49], [9.21, 1.81, 9.59], [9.79, 2.22, 4.34], [5.26, 5.96, 7.97], [7.59, 6.61, 9.64], [9.05, 4.73, 8.41], [8.29, 1.31, 2.49], [1.29, 9.86, 0.54], [1.64, 2.58, 2.86], [0.08, 8.01, 1.58], [7.39, 7.7, 1.24], [5.84, 8.89, 8.54], [2.16, 3.13, 0.48], [5.96, 3.29, 1.64], [5.66, 4.27, 9.76], [7.24, 2.27, 10.65], [9.16, 10.35, 0.6], [3.0, 10.08, 3.39], [6.53, 3.97, 7.12], [0.87, 5.07, 9.78], [3.51, 5.28, 9.96], [10.1, 7.48, 9.76], [10.46, 10.57, 2.97], [2.33, 8.26, 2.0], [4.66, 3.89, 4.16], [9.98, 0.42, 7.43], [3.56, 5.07, 2.23], [6.14, 7.06, 5.55], [4.9, 0.55, 2.56], [0.53, 7.19, 6.76], [0.04, 3.0, 8.18], [4.12, 3.32, 7.78], [0.21, 4.53, 1.51], [7.68, 5.1, 0.99], [2.34, 5.58, 7.42], [7.08, 1.88, 4.85], [9.31, 6.6, 2.93], [8.02, 3.79, 3.31], [5.31, 6.29, 0.29], [0.02, 4.76, 4.54], [1.18, 2.67, 5.77], [6.97, 9.68, 2.89], [9.41, 3.69, 6.39], [6.12, 5.64, 2.96], [5.98, 10.01, 0.38], [4.6, 8.73, 2.23], [4.09, 6.58, 4.44], [4.01, 7.86, 6.44], [4.98, 10.2, 4.77], [5.0, 0.59, 6.94]], "Si": [[9.57, 0.62, 1.76], [6.98, 4.41, 2.29], [5.73, 9.96, 1.97], [0.86, 3.03, 1.5], [5.33, 4.34, 8.12], [6.93, 6.46, 0.37], [10.39, 1.42, 8.57], [1.63, 10.19, 9.68], [10.55, 3.33, 5.28], [8.22, 2.22, 3.82], [10.02, 6.18, 4.45], [4.53, 5.35, 3.5]], "Y": [[3.86, 7.58, 8.5], [5.12, 0.29, 9.27], [7.92, 9.05, 10.19], [7.49, 6.11, 7.26], [2.15, 3.67, 8.93], [5.26, 2.52, 5.77], [9.98, 9.1, 6.75], [1.5, 1.03, 4.38], [9.63, 5.4, 10.39], [7.38, 7.86, 3.75], [3.8, 2.65, 2.26], [2.03, 5.8, 0.79]]}}, "density": {"method": "The volume that VASP's r²SCAN+rVV10 gave after the learned potential's quench.", "known_error": "It was 4% from the measured density (root mean square) in 45 oxide glasses and dense films.", "g_per_cm3": 3.45}, "thermal_conductivity": {"method": "Calculated by the harmonic theory of Allen and Feldman, in r²SCAN+rVV10 without spin, by our plane-wave PAW DFT code. That relaxed the cell's atoms again at its volume, to 0.003 eV/Å, and found its force constants by perturbation theory, at 500 eV and Γ. They were interpolated to 4×4×4 wavevectors, with the long-ranged forces of the Born charges. A mode's diffusivity sums its couplings to the others by the heat flux, and we gave that sum's delta function a Gaussian's standard deviation of 1.4 meV, which is four spacings of the lower half of the modes. The modes have Bose–Einstein statistics, and the structure is frozen at every temperature. Anharmonicity, the long free paths of sound waves, any electrons' heat and a film's interfaces are left out.", "known_error": "It usually reads low, and it failed its check on films. For about 55 bulk oxide glasses at room temperature, it gave a median 0.8 of the measured value, and 0.65 to 1.1 for eight in ten. About a quarter of those were measured as diffusivities, which we multiplied by our own heat capacities. For 19 oxide and nitride films the median was 0.8 too, but that range was 0.5 to 1.6, and it predicted the changes between one laboratory's films no better than assuming none. In–Zn and In–Ga–Zn oxides read 0.45 to 0.75, and no oxide of Hf or Zr could be checked. Other temperatures are nearly unchecked, and the cold values can be much lower still, as Si₃N₄'s was at 100 K.", "at_300_k_w_per_m_k": 0.655, "along_x_y_and_z_at_300_k_w_per_m_k": [0.641, 0.638, 0.687], "by_temperature_w_per_m_k": {"100 K": 0.375, "150 K": 0.492, "200 K": 0.567, "250 K": 0.618, "300 K": 0.655, "400 K": 0.706, "500 K": 0.738, "600 K": 0.76}}, "dielectric_response": {"method": "Perturbation theory in r²SCAN+rVV10 by our DFT code, on a shifted 2×2×2 mesh, with the ions' part from the harmonic modes at Γ. One soft mode can dominate that part in a cell.", "known_error": "These weren't themselves checked against measurements. In 356 oxide cells both constants were a median 2% above those of a method in VASP, whose static constant erred by about 25% against measured oxides. That one was 1.6 to 1.8 times too high for five of nine films with much La or Zr, and only 0.4 to 0.6 of the four highest measured constants, those of Nb₂O₅, SrTa₂O₆, LaLuO₃ and a bismuth borate.", "electronic_dielectric_constant": 2.88, "static_dielectric_constant": 8.41, "mean_born_charges_e": {"B": 2.19, "O": -1.81, "Si": 3.24, "Y": 3.69}}, "notes_on_the_results": {"caution": ["In this cell, as last relaxed in r²SCAN+rVV10 by our DFT code, boron has only two neighbours within 2 Å at 1 of 14 sites. The learned potential's fast quench often leaves such atoms, which a real glass needn't have. In r²SCAN+rVV10, cells with them typically have a harmonic mode at 1,800 to 2,100 cm⁻¹, which cells without them lack."]}, "run_times": ["r²SCAN+rVV10 relaxation, perturbation theory with a field and Allen–Feldman sums in our DFT code (101 atoms): 445 s on 16 vCPUs (AMD EPYC)."]}